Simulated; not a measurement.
{"formula": "Ti3V", "space_group": "Cmcm", "property": "magnetic ground state among collinear orders", "method": {"name": "r²SCAN", "program": "dft", "known_error": "On metals of V to Ni other than oxides and halides in our tests, it told rightly whether a magnet has a net moment or is an antiferromagnet in 82 of 96, made strong magnets' net moments 14% too large on average, and gave moments to 13 of 22 that have no magnetic order. Its competing phases and elements may have used any of our builds. Put on one zero, their energies agreed within 0.13 meV per atom in nine of ten, but about one magnetic run in fifty ended in another state."}, "notes": ["The moments are spins alone, and a site's is that within a sphere whose radius is about 0.4 of its atom's shortest bond.", "A label such as Ti1 counts that element's sites, in the structure's order.", "Plain r²SCAN's moments in the antiferromagnetic metals that we tested were about right where the measured ones are large, but 1 to 2 μB too high where those are about 2 μB or less. Plain r²SCAN also gives moments, small or large, to many metals that have no magnetic order."], "caution": "Some of these results are doubtful; see the notes after them.", "structure": {"cell": {"a": 6.515, "b": 9.093, "c": 4.552}, "sites": [["Ti", "4c", 0, 0.1254, 0.25], ["Ti", "8g", 0.2408, 0.377, 0.25], ["V", "4c", 0, 0.6293, 0.25]], "relaxed_in": "r²SCAN", "starting_structure": "a calculated one from the Alexandria database"}, "values": {"magnetic_order": "antiferromagnetic", "kind_of_order_is_decided_in_this_method": true, "net_moment_μB_per_formula_unit": 0.0, "site_moments_μB": {"Ti1": [1.2, -1.2], "Ti2": [0.21, -0.21], "V": [2.16, -2.16]}, "list_of_orders": [{"order": "the ground state's order (spins opposed in all of the Ti1–V pairs at 3.19 Å, all of the Ti1–Ti1 pairs at 3.22 Å and all of the Ti1–V pairs at 3.26 Å)", "energy_meV_per_magnetic_atom": -208}, {"order": "spins opposed in all of the Ti1–V pairs at 3.19 Å, none of the Ti1–Ti1 pairs at 3.22 Å and all of the Ti1–V pairs at 3.26 Å", "energy_meV_per_magnetic_atom": -115}, {"order": "spins opposed in all of the Ti1–V pairs at 3.19 Å, all of the Ti1–Ti1 pairs at 3.22 Å and none of the Ti1–V pairs at 3.26 Å (0.9 μB on Ti)", "energy_meV_per_magnetic_atom": -90}, {"order": "parallel spins (0.7 μB on Ti)", "energy_meV_per_magnetic_atom": 0}]}, "ground_state": {"method": "r²SCAN", "program": "dft", "energy_above_hull_meV_per_atom": 2}, "notes_on_the_results": {"notes": ["By their coarse meshes of k-points, the list's energies can be several meV off.", "Spins are opposed in all of the Ti1–V pairs at 3.19 Å and in all of the Ti1–Ti1 pairs at 3.22 Å. The spins form alternating (101) layers, 1.9 Å apart.", "This is the lowest state found from 33 collinear starts. The list's distances and energies, per magnetic atom, are from rougher runs with fewer k-points, on one structure close to the final one. With the two compared states relaxed and with the full k-points, this state lies 54 meV per magnetic atom below the state that parallel spins led to. Some spins of a parallel start turned over by themselves, so there is no relaxed parallel state to compare with. The list leaves out further states, from −68 up. The atoms that count as magnetic here are 1/3 of the Ti and all of the V."]}}